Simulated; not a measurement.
{"formula": "Yb2ZnS4", "space_group": "Pnma", "property": "magnetic ground state among collinear orders", "method": {"name": "r²SCAN", "program": "dft", "known_error": "On compounds of Ce, Yb and the actinides in our tests, it told rightly whether a magnet has a net moment or is an antiferromagnet in 29 of 41, and gave moments to 30 of 43 that have no magnetic order. Its competing phases and elements may have used any of our builds. Put on one zero, their energies agreed within 0.13 meV per atom in nine of ten, but about one magnetic run in fifty ended in another state."}, "notes": ["The moments are spins alone, and a site's is that within a sphere whose radius is about 0.4 of its atom's shortest bond.", "A label such as Yb1 counts that element's sites, in the structure's order.", "The values with spin–orbit coupling rest on a further run, with no atom moved and the spins started along c. All the others leave it out.", "r²SCAN binds trivalent Yb too weakly, by about 0.6 eV for each Yb atom beyond its usual error, and divalent YbCl₂ by 0.4, in our tests against measurement. It also puts Yb's filled 4f levels too high, which narrows the gap of a compound of divalent Yb or closes it.", "r²SCAN can give a metal moments that are too large, or that the real one lacks, and can choose the wrong order."], "caution": "Some of these results are doubtful; see the notes after them.", "structure": {"cell": {"a": 13.395, "b": 7.806, "c": 6.219}, "sites": [["Yb", "4a", 0, 0, 0], ["Yb", "4c", 0.2341, 0.25, 0.4947], ["Zn", "4c", 0.4064, 0.25, 0.91], ["S", "4c", 0.0685, 0.25, 0.7399], ["S", "4c", 0.4095, 0.25, 0.2756], ["S", "8d", 0.168, 0.5133, 0.2422]], "relaxed_in": "r²SCAN", "starting_structure": "a calculated one from the Materials Project"}, "values": {"magnetic_order": "antiferromagnetic", "kind_of_order_is_decided_in_this_method": false, "net_moment_μB_per_formula_unit": 0.0, "site_moments_μB": {"Yb1": [0.74, -0.74], "Yb2": [0.72, -0.72], "S2": [0.04, -0.04]}, "with_spin_orbit": {"sizes_of_spin_moments_μB": {"Yb": 0.65}}, "without_it_on_the_same_k_points": {"sizes_of_spin_moments_μB": {"Yb": 0.73}}, "list_of_orders": [{"order": "the ground state's order (spins opposed in none of the Yb1–Yb1 pairs at 3.90 Å, none of the Yb1–Yb2 pairs at 4.06 Å, all at 4.81 Å and all of the Yb2–Yb2 pairs at 5.01 Å)", "energy_meV_per_magnetic_atom": -6.7}, {"order": "spins opposed in none of the Yb1–Yb1 pairs at 3.90 Å, half of the Yb1–Yb2 pairs at 4.06 Å, half at 4.81 Å and all of the Yb2–Yb2 pairs at 5.01 Å", "energy_meV_per_magnetic_atom": -6.1}, {"order": "spins opposed in none of the Yb1–Yb1 pairs at 3.90 Å, all of the Yb1–Yb2 pairs at 4.06 Å, none at 4.81 Å and all of the Yb2–Yb2 pairs at 5.01 Å", "energy_meV_per_magnetic_atom": -6.0}, {"order": "spins opposed in all of the Yb1–Yb1 pairs at 3.90 Å, half of the Yb1–Yb2 pairs at 4.06 Å, half at 4.81 Å and all of the Yb2–Yb2 pairs at 5.01 Å", "energy_meV_per_magnetic_atom": -6.0}, {"order": "parallel spins", "energy_meV_per_magnetic_atom": 0}]}, "ground_state": {"method": "r²SCAN", "program": "dft", "energy_above_hull_meV_per_atom": 63}, "notes_on_the_results": {"notes": ["By their coarse meshes of k-points, the list's energies can be several meV off.", "Learned potentials relaxed some other structures of this formula and put them higher, and DFT didn't calculate them, so one may still be lower.", "The magnetic order is undecided, since the lowest states are too close to rank with confidence. One of them has a net moment of 0.5 μB per formula unit, and the values are for another. Spins are parallel out to 4.06 Å, and opposed in all of the Yb1–Yb2 pairs at 4.81 Å and in all at 4.85 Å. The spins form alternating (001) layers, 3.1 Å apart.", "This is the lowest state found from 39 collinear starts. The list's distances and energies, per Yb, are from rougher runs with fewer k-points, on the structure relaxed from parallel spins. With the two compared states relaxed and with the full k-points, this state lies 6.5 meV per Yb below parallel spins. The list leaves out further states, from −6.0 up.", "With an open 4f shell on Yb, the crystal may really have a gap: in our tests r²SCAN left none in NaYbS₂, to which HSE06 gave 2.2 eV.", "Spin–orbit coupling takes the ground state's density of states at the Fermi level from 0.30 to 0.40 per eV per atom."]}}